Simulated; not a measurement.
{"formula": "Li7VN4", "space_group": "P4_2/nmc", "property": "orbital make-up of the electronic states", "method": {"name": "r²SCAN, with Löwdin's projections of the states", "program": "our DFT code", "known_error": "In our tests on 61 crystals, our DFT code and VASP agreed within 0.05 eV on a centre and 1 point on a share nine times in ten, but another choice of orbitals often changes a share by 10 to 60% of itself, and typically moves a centre by 0.1 eV, or by 0.3 for an early metal's d and 0.7 for a metal's p."}, "notes": ["Our DFT code projects the states on free atoms' orbitals, made orthogonal by Löwdin's method, and our own script averages over energy, so counts and shares are approximate.", "A shell's centre is the mean energy of the middle 80% of its filled states, over all its element's atoms, and its marks are the means around their 10% and 90% points. Its count includes its share of the bonds, so a formally empty shell has one too.", "What a shell has below the lowest energy that is counted, as in the 2s bands of N, O and F, is left out, so its count can be short.", "Energies are from the valence-band top, and states are counted down to −12 eV. A shell may have gaps between its marks, so its centre is a mean and needn't be a level. Weight in a distant band can pull a mark far out, and the centre too.", "The shares of the highest filled and the lowest empty state are means over any states that are degenerate with them. Those within 0.3 eV can differ, since a flatter band nearby can outweigh that state.", "The rest of the states lies in shells that aren't named, such as most elements' outer s, or in no orbital, as between the atoms. Most metals' empty p shells aren't projected on, so their neighbours' counts and shares take in part of that weight.", "The remaining notes are on the crystal's structure and ground state.", "A real form can lie above another if it is made at high pressure or temperature. DFT can also misrank two forms, as r²SCAN puts rutile above anatase, and hcp Co above bcc.", "The gap in r²SCAN is typically 20 to 30% too narrow, by our tests."], "caution": "The crystal's structure or ground state is in some doubt; see the notes after the results.", "values": {"filled_shells": {"V 3d": {"electrons_per_atom": 3.3, "centre_eV": -2.68, "lower_mark_eV": -3.3, "upper_mark_eV": -2.0}, "N 2p": {"electrons_per_atom": 4.6, "centre_eV": -1.93, "lower_mark_eV": -3.2, "upper_mark_eV": -0.7}}, "shares_within_0.3_eV_of_the_valence_band_top_percent": {"N 2p": 95, "V 3d": 1, "the rest": 4}, "shares_within_0.3_eV_of_the_conduction_band_bottom_percent": {"V 3d": 64, "N 2p": 17, "the rest": 19}, "shares_of_the_highest_filled_state_percent": {"N 2p": 97, "the rest": 3}, "shares_of_the_lowest_empty_state_percent": {"V 3d": 68, "N 2p": 13, "the rest": 19}}, "structure": {"origin_choice": 2, "cell": {"a": 6.708, "c": 4.841}, "sites": [["Li", "2a", 0.75, 0.25, 0.75], ["Li", "4d", 0.25, 0.25, 0.1696], ["Li", "8f", 0.0136, 0.9864, 0.25], ["V", "2b", 0.75, 0.25, 0.25], ["N", "8g", 0.25, 0.5251, 0.9623]], "relaxed_in": "r²SCAN", "starting_structure": "a measured one from the Crystallography Open Database"}, "ground_state": {"method": "r²SCAN", "program": "our DFT code", "energy_above_hull_meV_per_atom": 8, "magnetic_order": "none"}, "notes_on_the_results": {"notes": ["The remaining notes are on the crystal's structure and ground state.", "The crystal lies 8 meV per atom above another structure of this formula, in space group Pa-3."]}, "run_times": {"this_property": ["Our DFT code, r²SCAN single point with density of states (24 atoms, 80 k-points, 972-point k-mesh for the density of states): 14 s on 16 vCPUs (AMD EPYC)."]}}